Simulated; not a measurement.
{"formula": "TlAlF4", "space_group": "I4/mcm", "property": "band gap under pressure", "method": {"name": "r²SCAN, from cells of slightly less and more volume with the shape and atoms relaxed, at 0 K", "program": "dft", "known_error": "In our tests of r²SCAN on nine mostly stiff crystals without moments, the gap's dE/d ln V was on average 1.0 eV from the measured one and its dE/dP 7 meV per GPa, though a soft crystal's error per GPa can be many times that."}, "notes": ["The slopes leave out spin–orbit coupling, which can change them.", "The remaining notes are on the crystal's structure and ground state.", "Without spin–orbit coupling, the gap in r²SCAN of a halide of Tl or Pb is typically about 10% too narrow.", "With spin–orbit coupling a gap in r²SCAN is usually too narrow, so it needn't be nearer the real one than the gap without."], "caution": "Some of these results are doubtful; see the notes after them.", "values": {"gap_slope_with_pressure_meV_per_GPa": -6.4, "gap_slope_with_log_volume_eV": 0.36, "least_direct_gap_slope_with_log_volume_eV": 0.36, "hydrostatic_bulk_modulus_GPa": 56.3}, "structure": {"cell": {"a": 5.094, "c": 12.707}, "sites": [["Tl", "4b", 0, 0.5, 0.25], ["Al", "4c", 0, 0, 0], ["F", "8f", 0, 0, 0.1394], ["F", "8h", 0.2052, 0.7052, 0]], "relaxed_in": "r²SCAN", "starting_structure": "a calculated one from the Materials Project"}, "ground_state": {"method": "r²SCAN", "program": "dft", "energy_above_hull_meV_per_atom": 0, "band_gap_eV": 4.71, "band_gap_with_spin_orbit_eV": 4.45, "magnetic_order": "none"}, "notes_on_the_results": {"notes": ["With 2% less and more volume (steps of 0.02 in ln V), and the shape and atoms relaxed, the pressure changes by +1.20 and −1.06 GPa, which is a bulk modulus of 56.3 GPa. Each 1% of volume changes a by 0.30% and c by 0.39%.", "The r²SCAN gap changes by −10 meV when squeezed and by +5 meV when stretched, so dE/d ln V is 0.36 eV and dE/dP is −6.4 meV per GPa. The two sides differ, so that slope is rough.", "The gap stays direct, so the least direct gap has nearly the same slope.", "A small strain leads to a lower energy, so the structure may be unstable, and these results are for it with its symmetry kept.", "A slope of under 1 eV in the volume is within the method's error, so even its sign is unsure."]}, "run_times": {"this_property": ["r²SCAN relaxation in a fixed cell, 5 runs (12 atoms, 243 k-points): from 6 s (1 step) to 11 s (4 steps) on 16 vCPUs (AMD EPYC), summing to 39 s.", "r²SCAN single point with band energies, 3 runs (12 atoms, 75 k-points, bands at 41 k-points): 7 to 11 s each on 4 vCPUs (AMD EPYC), summing to 29 s.", "Together these used 12 vCPU-minutes."]}}